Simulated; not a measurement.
{"formula": "TlFeScCl6", "space_group": "C2", "property": "electric field gradients and quadrupole couplings", "method": {"name": "r²SCAN+U+rVV10 (U = 2.5 eV on Fe)", "program": "dft", "known_error": "In our tests on 74 crystals, none a known magnet or with a U, 83 quadrupole couplings lay typically 10% from the measured ones, but small ones can be far off, and in four salts with nearly degenerate d orbitals Fe's Mössbauer splittings were mostly 1.6 to 3 times too large."}, "notes": ["The gradients are for atoms at rest. Vzz is the tensor's principal value of largest size. A coupling is the size of eQVzz/h, for the isotope's tabulated quadrupole moment Q (Stone, IAEA, INDC(NDS)-0833, 2021). A site's number counts its element's sites in the structure's order.", "Spin–orbit coupling is left out, which can move the gradients at and beside Tl. In our tests it moved some heavy elements' by next to nothing, and Bi's in Bi₂Se₃ by over half.", "We haven't compared a gradient at Tl with measurement, so the known error doesn't cover it.", "The gradients are those of the magnetic state, whose order, uneven filling of the orbitals or slight distortion can give a site a gradient or an asymmetry that the structure's symmetry forbids. Where it makes a site's atoms differ, the largest is given. An NQR line leaves out the hyperfine field of that order, which would split it.", "The remaining notes are on the crystal's structure and ground state.", "The crystal's structure is within 0.1 Å of space group P312.", "In our tests on five chlorides and bromides, the gap in r²SCAN with a U was up to 1.5 eV too narrow.", "r²SCAN+U+rVV10 can choose the wrong magnetic order, or give one to a crystal that really has none.", "With a U, an order of the d orbitals can distort a crystal far more than it really does."], "caution": "Some of these results are doubtful; see the notes after them.", "values": {"sites": {"Tl": {"Vzz_1e21_V_per_m2": -4.9, "asymmetry": 0.12}, "Fe": {"Vzz_1e21_V_per_m2": 20.3, "asymmetry": 0.09}, "Sc": {"Vzz_1e21_V_per_m2": -0.21, "asymmetry": 0.82, "isotope": "45Sc", "quadrupole_coupling_size_MHz": 1.12, "highest_NQR_line_MHz": 0.223}, "Cl1": {"Vzz_1e21_V_per_m2": -6.28, "asymmetry": 0.18, "Vzz_axis": "at 89° to its shortest bond (to Fe)", "isotope": "35Cl", "quadrupole_coupling_size_MHz": 12.4, "highest_NQR_line_MHz": 6.24}, "Cl2": {"Vzz_1e21_V_per_m2": -5.98, "asymmetry": 0.24, "Vzz_axis": "at 89° to its shortest bond (to Fe)", "isotope": "35Cl", "quadrupole_coupling_size_MHz": 11.8, "highest_NQR_line_MHz": 5.96}, "Cl3": {"Vzz_1e21_V_per_m2": -5.91, "asymmetry": 0.1, "Vzz_axis": "at 83° to its shortest bond (to Sc)", "isotope": "35Cl", "quadrupole_coupling_size_MHz": 11.7, "highest_NQR_line_MHz": 5.85}}}, "structure": {"cell": {"a": 6.465, "b": 11.199, "c": 6.898, "beta": 90.22}, "sites": [["Tl", "2a", 0, 0, 0], ["Fe", "2b", 0, 0.6663, 0.5], ["Sc", "2b", 0, 0.3316, 0.5], ["Cl", "4c", 0.1264, 0.5002, 0.706], ["Cl", "4c", 0.1842, 0.8139, 0.7048], ["Cl", "4c", 0.1859, 0.1874, 0.7102]], "relaxed_in": "r²SCAN+U+rVV10 (U = 2.5 eV on Fe)", "starting_structure": "a calculated one from the Alexandria database"}, "ground_state": {"method": "r²SCAN+U+rVV10", "program": "dft", "energy_above_hull_meV_per_atom": 25, "magnetic_order": "antiferromagnetic", "kind_of_order_is_decided_in_this_method": false}, "notes_on_the_results": {"notes": ["By Löwdin's projections, Cl1's p orbital along the axis of Vzz holds 1.91 electrons, and the two across it 1.80 each on average; Cl2's p orbital along the axis of Vzz holds 1.91 electrons, and the two across it 1.80 each on average; Cl3's p orbital along the axis of Vzz holds 1.91 electrons, and the two across it 1.80 each on average. These counts move charge from anions to cations, so they compare only between sites with like neighbours, and to about 0.03 electron. In our tests an imbalance of under 0.2 electron followed the gradient poorly.", "Where the asymmetry is near 1, Vzz's sign and axis say little.", "The remaining notes are on the crystal's structure and ground state.", "The crystal's relaxation began in space group P312 with 9 atoms in the primitive cell, and didn't keep that symmetry.", "The magnetic order is undecided, since the lowest states are too close to rank with confidence.", "The gap depends on the order: in r²SCAN+U+rVV10 and on the same k-points, another state, with a net moment of 4.0 μB per formula unit, has a gap that is 0.06 eV narrower.", "The electrons with a U may settle in several states, and this is the lowest that a search found in this cell."]}, "run_times": {"this_property": ["r²SCAN+U+rVV10 single point with electric field gradients (18 atoms, 72 k-points, spin-polarised): 87 s on 16 vCPUs (Intel Xeon).", "r²SCAN+U+rVV10 single point (18 atoms, 72 k-points, spin-polarised): 1.9 min on 16 vCPUs (Intel Xeon).", "Together these used 53 vCPU-minutes."]}}